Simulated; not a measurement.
{"formula": "BaSi(PO4)2", "space_group": "C2/m", "property": "surface energy and band edges", "of": {"face": "(1 1 -2)", "termination": "O, with O at 0.11 Å and 2 O at 0.95 Å beneath it as cut"}, "method": {"name": "r²SCAN on a slab, with HSE06 for the band edges that are marked so", "program": "dft", "known_error": "In our tests on ten faces, ionisation energies were on average 0.4 eV off in HSE06 and 0.8 in r²SCAN, and up to 1.1 and 1.7 too low (MgO), and seven faces' affinities 0.3 and 0.4 eV off on average, and up to 0.9 and 1.2; the surface energy is untested."}, "notes": ["The band edges are the crystal's own, and leave out the face's states in the gap.", "The cut breaks 11.6 Ba–O (2.77 to 2.97 Å) and 3.9 Si–O (1.79 Å) bonds per nm², for the two new faces together.", "The slab is bare and stoichiometric. A learned potential (PET-OMat) chose its cut and starting positions, from which r²SCAN relaxed it, with its middle held. A reconstruction may have been missed.", "The remaining notes are on the crystal's structure and ground state.", "The gap in r²SCAN is typically 20 to 30% too narrow, by our tests."], "caution": "Some of these results are doubtful; see the notes after them.", "values": {"surface_energy_J_per_m2": 0.69, "ionisation_energy_eV": 8.02, "electron_affinity_eV": 1.8, "ionisation_energy_hse06_eV": 8.89, "electron_affinity_hse06_eV": 1.5, "gap_at_face_eV": 5.25, "filled_surface_states_above_valence_top_eV": 0.52, "empty_surface_states_below_conduction_bottom_eV": 0.45, "tensile_surface_stress_averaged_over_directions_N_per_m": 1.4, "outer_atoms_move_out_from_slab_middle_A": {"O": -0.09}}, "structure": {"cell": {"a": 7.902, "b": 4.974, "c": 7.658, "beta": 94.73}, "sites": [["Ba", "2a", 0, 0, 0], ["Si", "2c", 0, 0, 0.5], ["P", "4i", 0.3658, 0, 0.6909], ["O", "4i", 0.2171, 0, 0.5524], ["O", "4i", 0.3203, 0, 0.8793], ["O", "8j", 0.0233, 0.2478, 0.3348]], "relaxed_in": "r²SCAN", "starting_structure": "a calculated one from the Open Quantum Materials Database", "slab": {"atoms": 72, "thickness_A": 17.3, "surface_cell": {"a": 4.67, "b": 11.18, "gamma": 96.0}}}, "ground_state": {"method": "r²SCAN", "program": "dft", "energy_above_hull_meV_per_atom": 0, "magnetic_order": "none"}, "notes_on_the_results": {"notes": ["The gap is wider than any in our tests, so the band edges may be off by more than in those."]}, "run_times": {"this_property": ["The learned potential PET-OMat, first guess at the structure, which DFT may not use (12 atoms): 11 s on 4 vCPUs (AMD EPYC).", "The learned potential PET-OMat, screening and relaxations of candidate slabs, 3 runs (at most 128 atoms): from 2.5 min (1 face) to 11 min (12 faces) on 16 vCPUs (AMD EPYC), summing to 16 min.", "r²SCAN relaxation in a fixed cell (48 atoms, 8 k-points, cell with vacuum, 7 steps): 28 s on 16 vCPUs (AMD EPYC).", "r²SCAN single point, 2 runs: 16 s (12 atoms, 90 k-points) and 37 s (48 atoms, 10 k-points, cell with vacuum) on 4 vCPUs.", "r²SCAN relaxation in a fixed cell, 5 runs (cell with vacuum): from 24 s (36 atoms, 12 k-points, 8 steps) to 40 s (72 atoms, 8 k-points, 7 steps) on 16 vCPUs (AMD EPYC), summing to 2.5 min.", "r²SCAN single point, 6 runs (cell with vacuum): from 13 s (36 atoms, 15 k-points) to 27 s (72 atoms, 10 k-points) on 16 vCPUs (AMD EPYC), summing to 1.9 min.", "r²SCAN single point, 4 runs: from 11 s (12 atoms, 105 k-points) to 33 s (48 atoms, 6 k-points, cell with vacuum) on 4 vCPUs (AMD EPYC), summing to 84 s.", "r²SCAN single point with band energies, 3 runs (bands at 22 k-points, cell with vacuum): from 37 s (60 atoms, 15 k-points) to 58 s (72 atoms, 10 k-points) on 16 vCPUs (AMD EPYC), summing to 2.5 min.", "r²SCAN single point with band energies, 2 runs (12 atoms, bands at 1 k-point): 6 s (36 k-points) and 7 s (50 k-points) on 4 vCPUs (AMD EPYC).", "HSE06 single point with band energies (12 atoms, 36 k-points, bands at 2 k-points): 12 s on 16 vCPUs (AMD EPYC).", "HSE06 single point, 3 runs (6 k-points, cell with vacuum): from 26 s (36 atoms) to 58 s (48 atoms) on 16 vCPUs (AMD EPYC), summing to 2.1 min.", "Together these used 6.9 vCPU-hours.", "These runs were for 3 cuts of its faces together."]}}